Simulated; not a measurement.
{"formula": "Ce3CuGeS7", "space_group": "P6_3", "property": "orbital make-up of the electronic states", "method": {"name": "r²SCAN, with Löwdin's projections of the states", "program": "our DFT code", "known_error": "In our tests on 61 crystals, our DFT code and VASP agreed within 0.05 eV on a centre and 1 point on a share nine times in ten, but another choice of orbitals often changes a share by 10 to 60% of itself, and typically moves a centre by 0.1 eV, or by 0.3 for an early metal's d and 0.7 for a metal's p."}, "notes": ["Our DFT code projects the states on free atoms' orbitals, made orthogonal by Löwdin's method, and our own script averages over energy, so counts and shares are approximate.", "A shell's centre is the mean energy of the middle 80% of its filled states, over all its element's atoms, and its marks are the means around their 10% and 90% points. Its count includes its share of the bonds, so a formally empty shell has one too.", "Energies are from the valence-band top, and states are counted down to −12 eV, or −17 for Ce 5d, Ge 4s, Ge 4p and S 3p. A shell may have gaps between its marks, so its centre is a mean and needn't be a level. Weight in a distant band can pull a mark far out, and the centre too.", "The shares of the highest filled and the lowest empty state are means over any states that are degenerate with them. Those within 0.3 eV can differ, since a flatter band nearby can outweigh that state.", "The rest of the states lies in shells that aren't named, such as most elements' outer s, or in no orbital, as between the atoms. Most metals' empty p shells aren't projected on, so their neighbours' counts and shares take in part of that weight.", "The d shell of Ce is wide enough to take in part of the neighbours' states, so its weight in the filled states can be too high.", "These states are calculated without spin–orbit coupling, which would split Ce 4f.", "The remaining notes are on the crystal's structure and ground state.", "r²SCAN leaves the 4f electron of trivalent Ce at the Fermi level, which can make an insulator a metal. A partly filled 4f shell has several states in r²SCAN, and a calculation can end in one that is up to 0.1 eV per atom above the lowest.", "r²SCAN can choose the wrong magnetic order, or give one to a crystal that really has none."], "caution": "The crystal's structure or ground state is in some doubt; see the notes after the results.", "structure": {"cell": {"a": 10.253, "c": 5.893}, "sites": [["Ce", "6c", 0.1285, 0.3569, 0], ["Cu", "2a", 0, 0, 0.032], ["Ge", "2b", "1/3", "2/3", 0.4169], ["S", "2b", "1/3", "2/3", 0.7883], ["S", "6c", 0.0896, 0.249, 0.5203], ["S", "6c", 0.1057, 0.5836, 0.2678]], "relaxed_in": "r²SCAN", "starting_structure": "a calculated one from the Materials Project"}, "values": {"filled_shells": {"Ce 5d": {"electrons_per_atom": 1.7, "centre_eV": null, "lower_mark_eV": null, "upper_mark_eV": -1.9}, "Ce 4f": {"electrons_per_atom": 1.2, "centre_eV": -0.25, "lower_mark_eV": -2.4, "upper_mark_eV": 0.0}, "Cu 3d": {"electrons_per_atom": 9.7, "centre_eV": -2.56, "lower_mark_eV": -4.2, "upper_mark_eV": -1.3}, "Ge 4s": {"electrons_per_atom": 1.2, "centre_eV": -11.09, "lower_mark_eV": -15.0, "upper_mark_eV": -7.6}, "Ge 4p": {"electrons_per_atom": 2.1, "centre_eV": null, "lower_mark_eV": null, "upper_mark_eV": -3.9}, "S 3p": {"electrons_per_atom": 4.6, "centre_eV": -3.4, "lower_mark_eV": -5.4, "upper_mark_eV": -1.8}}, "shares_within_0.3_eV_of_the_valence_band_top_percent": {"Ce 4f": 98, "S 3p": 1, "Ce 5d": 1}, "shares_within_0.3_eV_of_the_conduction_band_bottom_percent": {"Ce 4f": 94, "Ce 5d": 3, "S 3p": 1, "Ge 4s": 1, "the rest": 1}, "shares_of_the_highest_filled_state_percent": {"Ce 4f": 97, "S 3p": 2}, "shares_of_the_lowest_empty_state_percent": {"Ce 4f": 70, "Ce 5d": 25, "S 3p": 1, "the rest": 4}, "other_spins_edge_below_the_valence_band_top_eV": 1.02, "other_spins_edge_above_the_conduction_band_bottom_eV": 0.3, "top_and_bottom_have_opposite_spins": false}, "ground_state": {"method": "r²SCAN", "program": "our DFT code", "energy_above_hull_meV_per_atom": 0, "magnetic_order": "ferromagnetic", "kind_of_order_is_decided_in_this_method": false}, "notes_on_the_results": {"notes": ["Part of Ce 5d lies far down, among the s bands, which pull its lower mark down to −12.6 eV, and can pull its centre too, which comes out at −4.47 eV, so neither is given as a value.", "Part of Ge 4p lies far down, among the s bands, which pull its lower mark down to −13.5 eV, and can pull its centre too, which comes out at −7.48 eV, so neither is given as a value.", "The remaining notes are on the crystal's structure and ground state.", "The magnetic order is undecided, since the runs disagree on how the lowest states rank.", "Beside the open 4f shell of trivalent Ce, the gap in r²SCAN usually opens at the 4f levels, and one of this size was typically a third of HSE06's in our tests."]}, "run_times": {"this_property": ["Our DFT code, r²SCAN single point with density of states (24 atoms, 80 k-points, 490-point k-mesh for the density of states, spin-polarised): 15 min on 16 vCPUs (AMD EPYC)."]}}